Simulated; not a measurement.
{"formula": "C9H14CdKN3O10", "space_group": "P-1", "property": "effective masses", "method": {"name": "r²SCAN+rVV10 without spin–orbit coupling or phonons, as the bare bands' conductivity masses, averaged over each edge's carriers at 300 K", "program": "The DFT code and BoltzTraP2 26.3.1"}, "notes": ["A carrier's mass is the harmonic mean over directions.", "The distance to the next band is the least at one k-point, among the states within 0.1 eV of the edge.", "A density-of-states mass gives the effective density of states at 300 K, and can lie under the conductivity mass where a band isn't parabolic.", "Values are capped at 50 mₑ. A heavier mass is only rough, and the interpolation's noise can make it far too light.", "Coordinates of k are in the reciprocal axes of the conventional cell.", "The remaining notes are on the crystal's structure and ground state.", "The gap in r²SCAN+rVV10 is typically 20 to 30% too narrow, by our tests."], "caution": "Some of these results are doubtful; see the notes after them.", "values": {"electron_mass_mₑ": 17, "electron_masses_by_direction_mₑ": {"at 7° from [110]": 8.2, "at 21° from [10−1]": 30, "at 14° from [1−11]": 46}, "electron_density_of_states_mass_mₑ": 9.4, "effective_density_of_conduction_states_at_300_K_per_cm3": 7.3e+20, "conduction_bottom_at": "near k = (−0.32, 0.33, 0.08)", "distance_to_the_next_conduction_band_eV": 0.06, "hole_mass_mₑ": 31, "hole_masses_by_direction_mₑ": {"at 9° from the normal to the ac plane": 14, "at 11° from a": "over 50", "at 7° from c": "over 50"}, "hole_density_of_states_mass_mₑ": 12, "effective_density_of_valence_states_at_300_K_per_cm3": 1.1e+21, "valence_top_at": "zone-boundary point k = (0.5, 0, −0.5)", "distance_to_the_next_valence_band_eV": 0.06}, "structure": {"cell": {"a": 8.34, "b": 9.386, "c": 9.819, "alpha": 95.63, "beta": 91, "gamma": 110.44}, "sites": [["K", "2i", 0.0447, 0.2932, 0.1628], ["Cd", "2i", 0.493, 0.6716, 0.7404], ["C", "2i", -0.0097, 0.8135, 0.4094], ["C", "2i", 0.0006, 0.6626, 0.3458], ["C", "2i", 0.176, 0.455, 0.6913], ["C", "2i", 0.2265, 0.942, 0.5779], ["C", "2i", 0.2328, 0.0394, 0.3566], ["C", "2i", 0.344, 0.1792, 0.8431], ["C", "2i", 0.4072, 0.2271, 0.9911], ["C", "2i", 0.4394, 0.0922, 0.7592], ["C", "2i", 0.4609, 0.1653, 0.5229], ["O", "2i", 0.1567, 0.8504, 0.6574], ["O", "2i", 0.1582, 0.0343, 0.2451], ["O", "2i", 0.1954, 0.5665, 0.7799], ["O", "2i", 0.2004, 0.8436, 0.0298], ["O", "2i", 0.2534, 0.5764, 0.1094], ["O", "2i", 0.3037, 0.4389, 0.6308], ["O", "2i", 0.3032, 0.429, 0.3549], ["O", "2i", 0.3689, 0.3346, 0.0544], ["O", "2i", 0.4001, 0.7335, 0.4428], ["O", "2i", 0.5093, 0.8396, 0.9491], ["N", "2i", 0.1577, 0.9323, 0.4467], ["N", "2i", 0.3756, 0.064, 0.6149], ["N", "2i", 0.387, 0.147, 0.3954], ["H", "2i", 0.0741, 0.1409, 0.6627], ["H", "2i", 0.0798, 0.2042, 0.4977], ["H", "2i", 0.0754, 0.6768, 0.2549], ["H", "2i", 0.0658, 0.6168, 0.4186], ["H", "2i", 0.229, 0.6545, 0.0637], ["H", "2i", 0.1932, 0.9171, 0.1046], ["H", "2i", 0.3049, 0.524, 1.0438], ["H", "2i", 0.2081, 0.1076, 0.8436], ["H", "2i", 0.3205, 0.8774, 0.0073], ["H", "2i", 0.3063, 0.4261, 0.4548], ["H", "2i", 0.3348, 0.5377, 0.3457], ["H", "2i", 0.3508, 0.2818, 0.7963], ["H", "2i", 0.4228, -0.0172, 0.7961], ["H", "2i", 0.425, 0.8392, 0.2387]], "relaxed_in": "r²SCAN+rVV10", "starting_structure": "a measured one from the Crystallography Open Database"}, "ground_state": {"method": "r²SCAN+rVV10", "program": "dft", "energy_above_hull_meV_per_atom": 97, "magnetic_order": "none"}, "notes_on_the_results": {"notes": ["Holes, whose edge lies at the zone-boundary point k = (0.5, 0, −0.5): 13.8 mₑ at 9° from the normal to the ac plane, 69 at 11° from a and 100 at 7° from c, with a harmonic mean of 30.9. Their density-of-states mass, with all bands and valleys, is 12.5 mₑ. At the edge's own wavevector, the next band lies 0.17 eV lower. Among the states within 0.1 eV of the edge, that vertical distance falls to about 0.06 eV.", "HSE06 puts the valence top at zone-boundary point k = (0.5, 0, 0), so the holes' masses may differ from these.", "The remaining notes are on the crystal's structure and ground state.", "The crystal's relaxation moved far from the starting structure.", "Its volume ends 6% smaller than in the measured structure from which it began."], "on_the_method": {"known_error": "We have no test on bands as narrow as its electrons' and holes', whose masses depend strongly on the functional, and whose real carriers often hop as small polarons."}}, "run_times": {"this_property": ["r²SCAN+rVV10 single point with band energies, 5 runs (76 atoms, 18 k-points): from 11 s (bands at 2 k-points) to 95 s (bands at 320 k-points) on 16 vCPUs (AMD EPYC), summing to 4.6 min.", "BoltzTraP2, band interpolation and Boltzmann transport (76 atoms, 13 bands, 210 irreducible k-points): 4 s on 4 vCPUs (AMD EPYC).", "Together these used 74 vCPU-minutes."]}}